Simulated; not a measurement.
{"reaction": "[Zn(C₁₀H₁₂N₂O₈)]²⁻ + H₂O ⇌ [Zn(C₁₀H₁₂N₂O₈)(OH)]³⁻ + H⁺", "what": "Loss of a proton from Zn(II) with 1 × ethylenediaminetetraacetate, at a net charge of −2", "ligand": {"name": "ethylenediaminetetraacetate", "as_a_neutral_molecule": "C₁₀H₁₆N₂O₈", "SMILES_without_its_movable_protons,_and_with_its_donors_numbered": "[O-:3]C(=[O:7])C[N:1](CC([O-:4])=[O:8])CC[N:2](CC([O-:5])=[O:9])CC([O-:6])=[O:10]"}, "about": "An equilibrium in water at 25 °C and infinite dilution, of the sort that decides what wet etches, cleans and polishes dissolve and keep in solution. A complex here has one central atom, and is given in its lowest form found, with whatever number of bound waters that has. Ions and ligands are crossed to fill series, so many of these species would really precipitate, polymerise or react further, or form too slowly to be seen, and none of that is considered.", "series": ["Loss of a proton from M(II) with 1 × ethylenediaminetetraacetate, at a net charge of −2", "Loss of a proton from Zn(II) with 1 × L, at a net charge of −2", "Loss of a proton from Zn(II) with n × ethylenediaminetetraacetate, at a net charge of +2 − 4n", "Loss of a proton from Zn(II) with 1 × ethylenediaminetetraacetate, at a net charge of q"], "method": {"solvent": "There are two models of the water, both inside a continuum. The fuller one gives each solute 12 explicit outer waters, beyond any that are bound to its centre. The other has no outer waters. The continuum has no hydrogen bonds, and hydrates small or highly charged ions too weakly, so without outer waters a reaction that neutralises charge is often too favourable by many powers of ten.", "structures": "The learned potential OrbMol-v2, with a cheap continuum and corrections from DFT, searched the number of bound waters, the donors, the protons' places, the shape and the conformation. The lowest forms were then relaxed in B3LYP-D4 by PySCF, in C-PCM water with SMD's radii, with def2-SVP on H to F, def2-TZVP on heavier atoms (less the main groups' f functions), and diffuse functions on N, chalcogens and halogens. They were ranked by their free energy in ωB97M-V, the main method, less 8 kJ/mol for each bound water, which is our estimate of its gain from outer waters. The lowest was given outer waters, as were any close second and any likely form with one or two more bound waters, which may last only among outer ones. The lowest of those was then taken, by that method and the potential's vibrations, or by DFT's own where those were in doubt. It's used in every method. The model with no outer waters uses the form from which that cluster was begun, which needn't be its own lowest. Except under its clusters, a species is described below as it is with no outer waters.", "outer_waters": "The learned potential searched about 250 arrangements of the outer waters on that form, and B3LYP-D4 relaxed the whole of the likeliest cluster in which the solute keeps its protons and ligands. Its vibrations are from one-sided differences of DFT's forces, less the potential's estimate of their anharmonic error. A solute X has the chemical potential of X(H₂O)₁₂, less that of (H₂O)₁₂ at a twelfth of the liquid's concentration. One minimum so stands for the liquid's many arrangements. Bound waters may come off as it relaxes, which leaves more than 12 outer ones, and those further ones are subtracted at water's own chemical potential. The solute's conformation isn't searched again among the waters, so it may keep an inner hydrogen bond that they would really open. A free ligand, or an ion with only water's ligands, usually has the mean of two or three independent searches. Any CCSD(T) value with outer waters is ωB97M-V's, plus what CCSD(T) changes in the reaction without them, in which each proton is for this counted as H₃O⁺ less H₂O. There is none if a species has another form among the waters.", "free_energies": "All methods share the terms for nuclear motion: a rigid rotor with B3LYP-D4's unscaled harmonic vibrations, from differences of its forces, with Grimme's free-rotor entropy for modes under about 100 cm⁻¹. Small imaginary wavenumbers, which waters' nearly free turns often give, count as real. The terms include the spin's multiplicity and the symmetry number, which for a complex and its clusters is that of its donors on the nearest ideal polyhedron, halved if it's chiral and its ligand isn't. A linear complex has the whole molecule's, if that is larger. Other forms, conformers and orbital degeneracy aren't counted. Solutes are at 1 mol/L, and water is the pure liquid.", "energies": "Final energies are single points by PySCF, in the def2-TZVPD basis with density fitting, in SMD's continuum of water at 25 °C, with SMD18's radii for Br and I and at least 2 Å for each metal. Elements past Kr have def2's scalar-relativistic core potentials, and there is no other relativity, no spin–orbit coupling and no counterpoise correction. The second continuum is C-PCM, with 1.2 times the van der Waals radii (1.32 Å for H, and at least 2.4 Å for metals) and no surface tensions. The values in a vacuum are on the same structures. There most ions with two or more negative charges don't bind their last electrons, which only the basis holds in.", "water": "With outer waters, a water molecule's chemical potential is the step from (H₂O)₁₂ to (H₂O)₁₃, by the means of about 16 searches of each. Without them, it's that of one molecule in the continuum, at 55.34 mol/L.", "protons": "With outer waters, the proton's chemical potential is calculated, as the step from (H₂O)₁₂ to H⁺(H₂O)₁₂. Without them it isn't calculated: its hydration free energy is −1112.5 kJ/mol, which Tissandier and colleagues derived from measurements (as given by Kelly, Cramer and Truhlar, J. Phys. Chem. B 111, 408).", "properties": "Charges, spins and Wiberg's bond orders are of ωB97M-V's orbitals in SMD, in intrinsic atomic orbitals that are built on the free atoms' Hartree–Fock orbitals. The frontier levels are that calculation's too, where the lowest empty one is often a diffuse state, and the dipole is about the centre of mass.", "tests": "Of 464 species that were searched again with twice the starts, 13 came out over 14 kJ/mol lower with outer waters, which is 2.5 powers of ten in a constant, and 13 as much higher. The largest fall was 25 kJ/mol. Of 925 searches of outer waters on ions that had several, 1 ended over 25 kJ/mol above their middle one, or the lower of two. Such a stray is left out, but wouldn't be noticed in a complex with a ligand, which nearly always has only one. In 189 reactions with no outer waters, ωB97M-V/def2-QZVPPD was 2.9 kJ/mol from the main method on average (4.2% of their free energies' mean size). In 189 reactions with no outer waters, ωB97M-V by Psi4 was 0.9 kJ/mol from the main method on average (1.3% of their free energies' mean size).", "runs": "The runs below include those on rival forms, whose warnings needn't apply to the forms that are used."}, "results": [{"model": "with 12 outer waters", "equation": "[Zn(C₁₀H₁₂N₂O₈)]²⁻ + H₂O ⇌ [Zn(C₁₀H₁₂N₂O₈)(OH)]³⁻ + H⁺", "known_error": "Against 183 pKa values of complexes and oxoacids that were measured, or follow from measured constants, ωB97M-V's values with 12 outer waters were 1.6 powers of ten off on average (26% of their mean size), with a mean error of −0.3. The other methods' average misses were: PBE0-D3(BJ) 2.2, r²SCAN-D4 2.6, CCSD(T) 2.1 (on 81). Between like-charged cases that differ only in the ion or the ligand, the 1548 changes were off by 55% of their measured mean size, and 90% of the 1221 of a power of ten or more had the right sign. Within one oxidation state, the 563 changes were off by 80% of their measured mean size, and 85% of the 362 of a power of ten or more had the right sign. The check of ωB97M-V, whose marks were 2 powers of ten, 50% and 85%, was missed. For the 5 with this case's charges, the mean error was −0.5, with a standard deviation of 1.5. For the 5 with this ion, the mean error was −0.3, with a standard deviation of 2.0. For the 13 with this ligand, the mean error was −0.3, with a standard deviation of 1.9.", "scatter": "Independent searches of one solute's outer waters scatter by about 6 kJ/mol, which here is a standard deviation of about 1.4 in the value.", "pKa": {"ωB97M-V": 12.4, "PBE0-D3(BJ)": 12.6, "r²SCAN-D4": 11.2}, "agreement": "The 3 methods agree in sign, and span 1.4, or 11% of ωB97M-V's value. They share the structures and the model of the water, whose errors aren't in that spread."}, {"model": "with no outer waters", "equation": "[Zn(C₁₀H₁₂N₂O₈)]²⁻ + H₂O ⇌ [Zn(C₁₀H₁₂N₂O₈)(OH)]³⁻ + H⁺", "known_error": "Against 184 pKa values of complexes and oxoacids that were measured, or follow from measured constants, ωB97M-V's values with no outer waters were 3.7 powers of ten off on average (61% of their mean size), with a mean error of −1.6. The other methods' average misses were: PBE0-D3(BJ) 3.7, r²SCAN-D4 3.6, LC-ωPBE-D3(BJ) 3.8, CCSD(T) 4.3 (on 98). Between like-charged cases that differ only in the ion or the ligand, the 1583 changes were off by 91% of their measured mean size, and 87% of the 1256 of a power of ten or more had the right sign. Within one oxidation state, the 564 changes were off by 118% of their measured mean size, and 85% of the 363 of a power of ten or more had the right sign. The check of ωB97M-V, whose marks were 2 powers of ten, 50% and 85%, was missed. For the 5 with this case's charges, the mean error was +6.5, with a standard deviation of 2.2. For the 5 with this ion, the mean error was −0.3, with a standard deviation of 3.6. For the 13 with this ligand, the mean error was +0.3, with a standard deviation of 4.3.", "pKa": {"ωB97M-V": 18.3, "PBE0-D3(BJ)": 21.6, "r²SCAN-D4": 19.8, "LC-ωPBE-D3(BJ)": 22.1}, "agreement": "The 4 methods agree in sign, and span 3.8, or 21% of ωB97M-V's value. They share the structures and the model of the water, whose errors aren't in that spread.", "in_another_continuum": {"ωB97M-V in C-PCM": 22.8}}], "free_energy's_parts_kJ_per_mol": {"ωB97M-V energy in a vacuum": 1920.8, "ωB97M-V SMD solvation": -676.3, "the protons' cited hydration": -1112.5, "B3LYP-D4 nuclear motion, with spin and symmetry": -27.3, "total with no outer waters": 104.7, "ωB97M-V change to the model with outer waters": -33.9, "total with 12 outer waters": 70.8}, "species": [{"species": "[Zn(C₁₀H₁₂N₂O₈)]²⁻", "spin": "singlet", "coordination_number": 6, "shape": "distorted octahedral", "opposite_each_other": ["amine N of C₁₀H₁₂N₂O₈ and carboxyl O of C₁₀H₁₂N₂O₈", "amine N of C₁₀H₁₂N₂O₈ and carboxyl O of C₁₀H₁₂N₂O₈", "carboxyl O of C₁₀H₁₂N₂O₈ and carboxyl O of C₁₀H₁₂N₂O₈"], "bonds_to_the_centre": [{"donor": "carboxyl O of C₁₀H₁₂N₂O₈", "B3LYP-D4_lengths_Å": [2.083, 2.083, 2.121, 2.122], "ωB97M-V_bond_orders": [0.13, 0.13, 0.11, 0.11]}, {"donor": "amine N of C₁₀H₁₂N₂O₈", "B3LYP-D4_lengths_Å": [2.22, 2.22], "ωB97M-V_bond_orders": [0.09, 0.09]}], "ωB97M-V_charges_e": {"Zn": 1.53, "C₁₀H₁₂N₂O₈": -3.53}, "ωB97M-V_levels_eV": {"highest filled": -8.914, "lowest empty": 0.863}, "ωB97M-V_dipole_D": 18.84, "ωB97M-V_SMD_solvation_energy_kJ_per_mol": -767.0, "B3LYP-D4_zero_point_energy_kJ_per_mol": 622.3, "symmetry_number": 1.0, "searched": {"relaxations by the learned potential": 1188, "constitutions ranked by DFT": 62, "forms that DFT began to relax": 12}, "other_forms": [{"form": "[Zn(C₁₀H₁₂N₂O₈)(H₂O)]²⁻", "spin": "singlet", "shape": "octahedral", "donors": {"carboxyl O of C₁₀H₁₂N₂O₈": 3, "amine N of C₁₀H₁₂N₂O₈": 2, "H₂O": 1}, "free_energy_above_it_with_no_outer_waters_kJ_per_mol": {"ωB97M-V": 17.3, "PBE0-D3(BJ)": 14.4, "r²SCAN-D4": 11.3, "LC-ωPBE-D3(BJ)": 20.5}}], "B3LYP-D4_harmonic_wavenumbers_cm⁻¹": "32 38 45 70 88 99 125 136 159 172 176 183 200 202 225 243 259 296 305 354 364 382 392 422 461 464 505 510 540 553 583 594 625 665 722 724 728 731 854 879 924 927 927 929 976 983 985 986 1012 1024 1076 1141 1143 1145 1204 1235 1266 1292 1295 1310 1330 1332 1337 1349 1352 1381 1398 1400 1406 1408 1409 1436 1439 1449 1450 1468 1476 1599 1603 1608 1620 3024 3032 3043 3044 3050 3051 3105 3105 3106 3111 3112 3121", "B3LYP-D4_atoms_Å": "Zn 0.000 0.000 0.000; O -2.090 2.878 -2.129; C -1.325 1.998 -1.673; O -1.467 1.434 -0.543; C -0.161 1.556 -2.570; N 0.847 0.697 -1.931; C 1.052 -0.563 -2.649; C -0.071 -1.582 -2.378; O -0.724 -1.470 -1.286; O -0.256 -2.484 -3.220; C 2.075 1.423 -1.558; C 1.855 2.283 -0.312; N 1.446 1.459 0.841; C 0.640 2.146 1.852; C -0.338 1.198 2.571; O -0.697 0.136 1.958; O -0.757 1.536 3.697; C 2.557 0.692 1.426; C 2.600 -0.799 1.067; O 3.628 -1.431 1.398; O 1.593 -1.312 0.487; H 0.306 2.459 -2.996; H -0.623 1.020 -3.414; H 1.981 -1.031 -2.293; H 1.151 -0.417 -3.738; H 2.867 0.685 -1.370; H 2.421 2.070 -2.383; H 1.065 3.023 -0.501; H 2.782 2.842 -0.094; H 1.257 2.664 2.604; H 0.017 2.906 1.356; H 3.527 1.138 1.152; H 2.497 0.734 2.525", "forms_compared_with_outer_waters": {"about": "Each is from its own search, and as DFT left it. Their free energies are by ωB97M-V and the learned potential's vibrations, and are unsure by about 10 kJ/mol. ", "forms": [{"form": "[Zn(C₁₀H₁₂N₂O₈)]²⁻", "spin": "singlet", "shape": "octahedral", "donors": {"carboxyl O of C₁₀H₁₂N₂O₈": 4, "amine N of C₁₀H₁₂N₂O₈": 2}, "free_energy_kJ_per_mol": 0}, {"form": "[Zn(C₁₀H₁₂N₂O₈)(H₂O)]²⁻", "spin": "singlet", "shape": "octahedral", "donors": {"carboxyl O of C₁₀H₁₂N₂O₈": 3, "amine N of C₁₀H₁₂N₂O₈": 2, "H₂O": 1}, "free_energy_kJ_per_mol": 10}, {"form": "[Zn(C₁₀H₁₂N₂O₈)(H₂O)]²⁻", "spin": "singlet", "shape": "pentagonal bipyramidal", "donors": {"carboxyl O of C₁₀H₁₂N₂O₈": 4, "amine N of C₁₀H₁₂N₂O₈": 2, "H₂O": 1}, "free_energy_kJ_per_mol": 10}]}, "its_clusters_with_outer_waters": [{"hydrogen_bonds_given_to_the_outer_waters": 0, "hydrogen_bonds_taken_from_them": 10, "ωB97M-V_charge_on_them_e": -0.68, "B3LYP-D4_bonds_to_the_centre_Å": {"carboxyl O of C₁₀H₁₂N₂O₈": [2.079, 2.097, 2.104, 2.111], "amine N of C₁₀H₁₂N₂O₈": [2.22, 2.223]}, "ωB97M-V_chemical_potential_less_that_with_no_outer_waters_kJ_per_mol": -29.0}], "the_first_cluster's_B3LYP-D4_atoms_Å": "Zn 0.000 0.000 0.000; O -2.035 3.278 -1.468; C -1.358 2.238 -1.269; O -1.408 1.561 -0.198; C -0.464 1.750 -2.409; N 0.510 0.708 -2.041; C 0.381 -0.504 -2.854; C -0.743 -1.428 -2.369; O -1.109 -1.333 -1.148; O -1.217 -2.260 -3.169; C 1.886 1.227 -1.913; C 2.039 2.075 -0.651; N 1.708 1.305 0.566; C 1.156 2.103 1.663; C 0.137 1.335 2.510; O -0.307 0.226 2.069; O -0.233 1.870 3.582; C 2.792 0.409 0.996; C 2.622 -1.057 0.594; O 3.625 -1.807 0.730; O 1.496 -1.458 0.182; H 0.039 2.622 -2.856; H -1.154 1.363 -3.174; H 1.306 -1.094 -2.769; H 0.231 -0.281 -3.923; H 2.572 0.370 -1.880; H 2.164 1.838 -2.790; H 1.367 2.942 -0.701; H 3.070 2.466 -0.604; H 1.937 2.504 2.331; H 0.614 2.964 1.247; H 3.767 0.762 0.624; H 2.859 0.409 2.095; O -4.325 2.599 2.309; H -3.802 3.303 1.863; H -4.282 1.848 1.668; O -2.457 -3.406 -0.037; H -2.949 -3.866 -0.733; H -1.974 -2.677 -0.504; O 3.305 -4.439 0.050; H 3.418 -3.487 0.300; H 4.152 -4.853 0.272; O -0.990 4.587 3.128; H -1.560 4.504 2.334; H -0.692 3.674 3.319; O -2.869 1.561 4.418; H -3.392 1.961 3.680; H -1.930 1.693 4.154; O -0.402 -2.448 -5.780; H -0.882 -3.218 -6.119; H -0.686 -2.372 -4.836; O -4.012 -1.818 1.612; H -3.395 -1.591 2.352; H -3.501 -2.435 1.037; O -2.743 4.440 0.916; H -3.146 5.294 0.697; H -2.510 4.025 0.046; O -3.973 0.623 0.423; H -3.033 0.840 0.251; H -3.989 -0.291 0.811; O -2.259 -1.033 3.570; H -1.517 -0.667 3.032; H -2.643 -0.217 3.965; O 6.066 -0.969 1.631; H 5.176 -1.231 1.287; H 6.566 -0.709 0.844; O -4.805 2.461 -1.539; H -3.908 2.847 -1.575; H -4.698 1.734 -0.891"}, {"species": "[Zn(C₁₀H₁₂N₂O₈)(OH)]³⁻", "spin": "singlet", "coordination_number": 6, "shape": "distorted octahedral", "opposite_each_other": ["OH and amine N of C₁₀H₁₂N₂O₈", "amine N of C₁₀H₁₂N₂O₈ and carboxyl O of C₁₀H₁₂N₂O₈", "carboxyl O of C₁₀H₁₂N₂O₈ and carboxyl O of C₁₀H₁₂N₂O₈"], "bonds_to_the_centre": [{"donor": "carboxyl O of C₁₀H₁₂N₂O₈", "B3LYP-D4_lengths_Å": [2.131, 2.141, 2.185], "ωB97M-V_bond_orders": [0.1, 0.1, 0.1]}, {"donor": "amine N of C₁₀H₁₂N₂O₈", "B3LYP-D4_lengths_Å": [2.251, 2.313], "ωB97M-V_bond_orders": [0.09, 0.08]}, {"donor": "OH", "B3LYP-D4_lengths_Å": [1.98], "ωB97M-V_bond_orders": [0.2]}], "ωB97M-V_charges_e": {"Zn": 1.52, "C₁₀H₁₂N₂O₈": -3.66, "OH": -0.86}, "most_positive_proton": {"on": "O", "ωB97M-V_charge_e": 0.359, "B3LYP-D4_bond_length_Å": 0.967}, "ωB97M-V_levels_eV": {"highest filled": -8.576, "lowest empty": 0.825}, "ωB97M-V_dipole_D": 13.9, "ωB97M-V_SMD_solvation_energy_kJ_per_mol": -1474.1, "B3LYP-D4_zero_point_energy_kJ_per_mol": 651.1, "symmetry_number": 0.5, "searched": {"relaxations by the learned potential": 396, "constitutions ranked by DFT": 32, "forms that DFT began to relax": 9}, "B3LYP-D4_harmonic_wavenumbers_cm⁻¹": "29 40 42 56 74 78 86 106 111 128 137 147 150 160 162 171 189 195 207 223 265 283 343 352 370 378 423 434 439 454 504 507 554 571 594 594 616 631 655 702 718 732 765 828 872 909 929 932 935 977 980 988 991 1013 1022 1083 1136 1146 1146 1199 1235 1271 1286 1308 1324 1329 1337 1338 1347 1352 1383 1399 1403 1411 1416 1422 1438 1442 1448 1452 1467 1476 1571 1594 1599 1606 3017 3037 3043 3045 3050 3067 3100 3104 3107 3111 3119 3123 3819", "B3LYP-D4_atoms_Å": "Zn 0.000 0.000 0.000; O -0.582 2.342 3.399; C -0.199 1.766 2.354; O -0.817 0.809 1.795; C 1.137 2.228 1.757; N 1.397 1.805 0.375; C 2.767 1.323 0.158; C 3.941 2.309 0.328; O 5.083 1.814 0.099; O 3.723 3.499 0.673; C 0.963 2.799 -0.625; C -0.551 2.840 -0.791; N -1.097 1.541 -1.221; C -0.819 1.250 -2.635; C 0.393 0.348 -2.900; O 0.849 -0.341 -1.936; O 0.830 0.310 -4.073; C -2.510 1.352 -0.887; C -2.873 -0.129 -0.706; O -1.930 -0.932 -0.424; O -4.080 -0.448 -0.809; H 1.199 3.323 1.866; H 1.910 1.802 2.415; H 2.831 0.911 -0.859; H 2.950 0.481 0.843; H 1.441 2.548 -1.583; H 1.306 3.811 -0.353; H -1.026 3.113 0.161; H -0.805 3.634 -1.516; H -1.676 0.716 -3.073; H -0.700 2.180 -3.215; H -3.182 1.806 -1.635; H -2.718 1.840 0.077; O 0.904 -1.524 0.884; H 1.393 -2.034 0.224", "its_clusters_with_outer_waters": [{"hydrogen_bonds_given_to_the_outer_waters": 1, "hydrogen_bonds_taken_from_them": 11, "ωB97M-V_charge_on_them_e": -0.89, "B3LYP-D4_bonds_to_the_centre_Å": {"carboxyl O of C₁₀H₁₂N₂O₈": [2.123, 2.132, 2.161], "amine N of C₁₀H₁₂N₂O₈": [2.243, 2.288], "OH": [1.987]}, "ωB97M-V_chemical_potential_less_that_with_no_outer_waters_kJ_per_mol": -60.9}], "the_first_cluster's_B3LYP-D4_atoms_Å": "Zn 0.000 0.000 0.000; O -0.855 2.641 3.076; C -0.416 2.034 2.069; O -1.068 1.153 1.428; C 1.013 2.362 1.633; N 1.468 1.709 0.398; C 2.785 1.072 0.515; C 4.014 1.969 0.705; O 5.131 1.369 0.593; O 3.875 3.188 0.966; C 1.353 2.568 -0.799; C -0.082 2.682 -1.302; N -0.649 1.368 -1.655; C -0.098 0.828 -2.907; C 1.079 -0.135 -2.735; O 1.203 -0.713 -1.609; O 1.824 -0.334 -3.720; C -2.112 1.326 -1.628; C -2.639 -0.065 -1.262; O -1.860 -0.867 -0.679; O -3.846 -0.319 -1.529; H 1.097 3.458 1.569; H 1.652 2.049 2.471; H 2.955 0.465 -0.383; H 2.765 0.369 1.362; H 1.995 2.143 -1.583; H 1.730 3.582 -0.594; H -0.716 3.129 -0.526; H -0.098 3.364 -2.171; H -0.873 0.242 -3.425; H 0.200 1.637 -3.594; H -2.561 1.650 -2.581; H -2.480 2.007 -0.848; O 0.535 -1.418 1.284; H 1.289 -1.917 0.933; O -1.619 0.546 4.738; H -2.176 0.052 4.089; H -1.408 1.378 4.253; O 2.916 -2.409 -0.420; H 2.907 -3.282 -0.841; H 2.326 -1.841 -0.980; O -2.925 -0.550 2.566; H -2.354 0.100 2.095; H -2.486 -1.417 2.390; O 7.596 2.418 0.893; H 6.683 2.029 0.806; H 7.970 2.003 1.685; O -1.506 -2.862 2.005; H -1.245 -3.312 2.822; H -0.679 -2.349 1.711; O -4.826 -2.629 -0.439; H -4.466 -1.801 -0.846; H -5.697 -2.743 -0.846; O 0.902 -0.665 3.834; H 0.052 -0.284 4.127; H 0.766 -0.923 2.878; O 6.079 4.769 1.381; H 6.785 4.100 1.267; H 5.262 4.230 1.237; O 4.616 -0.359 -3.381; H 4.851 -0.573 -2.449; H 3.637 -0.413 -3.424; O -5.475 1.434 -2.837; H -4.876 0.806 -2.358; H -6.360 1.054 -2.734; O 5.307 -1.011 -0.750; H 4.496 -1.535 -0.557; H 5.212 -0.178 -0.224; O -2.944 1.033 7.091; H -2.459 0.852 6.248; H -2.410 0.608 7.777"}], "run_times": ["a search by a learned potential (OrbMol-v2, with a cheap continuum), with single points by B3LYP-D4 in C-PCM water in PySCF (42 atoms): 1,594 s on 16 vCPUs (AMD EPYC).", "relaxation of the likeliest forms by B3LYP-D4 in C-PCM water, in PySCF, 4 runs (36 to 39 atoms): 246 to 2,136 s each on 16 vCPUs (AMD EPYC).", "a search by a learned potential (OrbMol-v2, with a cheap continuum), with single points and forces by B3LYP-D4 in C-PCM water in PySCF, 3 runs (42 to 47 atoms): 1,874 to 2,951 s each on 16 vCPUs (AMD EPYC).", "a search by a learned potential (OrbMol-v2, with a cheap continuum), with single points by B3LYP-D4 in C-PCM water in PySCF (3 atoms): 18 s on 8 vCPUs (AMD EPYC).", "relaxation of the likeliest forms by B3LYP-D4 in C-PCM water, in PySCF (3 atoms): 17 s on 4 vCPUs (AMD EPYC).", "vibrations by B3LYP-D4 in C-PCM water, in PySCF (3 atoms): 5 s on 4 vCPUs (AMD EPYC).", "def2-TZVPD single points in PySCF, in four functionals in SMD water, and in ωB97M-V also in C-PCM and a vacuum (3 atoms): 11 s on 4 vCPUs (AMD EPYC).", "def2-TZVPD single points in PySCF, in four functionals in SMD water, and in ωB97M-V also in C-PCM and a vacuum, 9 runs (33 to 39 atoms): 813 to 1,606 s each on 16 vCPUs (AMD EPYC, Intel Xeon).", "vibrations by B3LYP-D4 in C-PCM water, in PySCF, 3 runs (33 to 36 atoms): 1,848 to 1,888 s each on 32 vCPUs (AMD EPYC, Intel Xeon).", "a search for forms with more bound waters by a learned potential (OrbMol-v2, with a cheap continuum), with single points by B3LYP-D4 in C-PCM water in PySCF, 2 runs (36 to 38 atoms): 121 to 145 s each on 16 vCPUs (AMD EPYC, Intel Xeon).", "a search of outer waters by a learned potential (OrbMol-v2, with a cheap continuum), 4 runs (69 to 72 atoms): 1,925 to 2,474 s each on 32 vCPUs (AMD EPYC).", "relaxation with outer waters by B3LYP-D4 in C-PCM water, in PySCF, 4 runs (69 to 72 atoms): 1,299 to 2,230 s each on 32 vCPUs (AMD EPYC, Intel Xeon).", "def2-TZVPD single points in PySCF, in three functionals in SMD water, 4 runs (69 to 72 atoms): 1,194 to 2,532 s each on 60 vCPUs (AMD EPYC, Intel Xeon).", "vibrations with outer waters by B3LYP-D4 in C-PCM water, in PySCF, 11 runs (69 to 71 atoms): 2,463 to 7,542 s each on 32 vCPUs (AMD EPYC, Intel Xeon)."]}